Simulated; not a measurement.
{"material": "amorphous B₄₄Si₃₉Ge₁₇ oxide", "nominal_atomic_percent": {"B": 15.83, "Ge": 6.12, "O": 64.03, "Si": 14.03}, "how_its_cells_were_made": "The learned potential PET-MAD-S 1.6 cooled 6 melts of about 100 atoms (starting temperature 3900 to 4500 K) at 110 to 120 K/ps, with its pressure corrected to DFT's, to 45% of their starting temperature, and then to 300 K in a few ps. VASP, in r²SCAN+rVV10 without spin, then relaxed each glass's atoms and volume at 0 K. Springs kept the hot anions from pairing. So fast a quench leaves more disorder than a real glass has, and the composition may really crystallise or unmix.", "cell": "Number 6 of 6. One cell's values scatter about the glass's.", "atoms_in_the_cell": {"B": 16, "Ge": 7, "O": 66, "Si": 14}, "structure": {"method": "A learned potential's quench, last relaxed in r²SCAN+rVV10 by our DFT code.", "cubic_cell_side_angstrom": 11.582, "positions_angstrom": {"B": [[9.27, 2.96, 0.94], [1.31, 5.01, 2.48], [3.83, 5.61, 10.08], [11.4, 0.0, 10.4], [11.4, 6.64, 6.2], [9.06, 5.09, 8.28], [4.43, 10.72, 6.27], [5.45, 1.22, 5.44], [2.63, 9.12, 7.12], [4.41, 1.15, 11.43], [7.38, 1.2, 3.89], [3.15, 9.11, 9.49], [6.51, 6.25, 11.57], [10.13, 3.08, 7.46], [1.53, 9.04, 4.88], [0.75, 5.84, 8.33]], "Ge": [[10.61, 0.52, 7.82], [10.1, 1.97, 3.53], [4.99, 8.85, 4.29], [4.1, 3.38, 6.38], [11.44, 7.17, 10.57], [7.42, 7.07, 3.91], [2.2, 10.89, 0.14]], "O": [[10.04, 2.26, 1.83], [8.58, 1.68, 4.33], [8.05, 2.5, 0.53], [3.36, 10.27, 6.98], [11.08, 0.55, 3.71], [6.61, 6.32, 5.28], [9.91, 6.64, 11.2], [3.9, 9.67, 3.23], [11.56, 5.42, 2.68], [1.98, 8.54, 6.08], [2.38, 3.02, 6.25], [3.14, 7.71, 1.62], [9.5, 1.89, 7.71], [8.98, 7.75, 4.14], [7.59, 5.43, 11.44], [5.17, 2.56, 5.28], [1.66, 4.26, 3.6], [8.5, 8.5, 6.6], [10.28, 10.75, 10.53], [1.87, 10.03, 1.6], [10.74, 3.36, 4.37], [0.03, 0.71, 9.24], [4.36, 5.06, 6.08], [4.24, 7.4, 4.92], [11.51, 6.6, 7.56], [5.58, 5.92, 0.94], [11.51, 3.06, 7.38], [10.02, 10.46, 7.97], [3.7, 4.26, 10.23], [0.72, 0.16, 11.42], [9.28, 4.64, 9.55], [11.4, 0.47, 6.28], [5.61, 1.53, 0.39], [7.04, 1.15, 2.57], [0.62, 5.88, 9.68], [6.43, 8.43, 3.4], [9.44, 4.25, 7.27], [11.25, 8.58, 9.58], [6.53, 0.69, 4.82], [10.96, 7.83, 5.69], [1.67, 5.01, 7.77], [2.4, 9.87, 10.32], [3.63, 0.25, 0.52], [0.94, 7.46, 0.3], [8.52, 6.32, 8.03], [2.1, 5.29, 1.42], [0.99, 10.29, 4.81], [2.52, 8.57, 8.37], [8.66, 8.73, 9.26], [3.17, 6.48, 10.89], [4.68, 6.17, 9.15], [7.47, 5.78, 2.73], [0.07, 5.55, 5.43], [4.03, 1.64, 10.22], [9.94, 10.12, 5.03], [6.34, 7.33, 10.77], [4.59, 3.05, 8.03], [6.43, 7.91, 8.19], [4.61, 0.5, 6.25], [9.79, 4.11, 0.43], [2.1, 2.68, 8.85], [5.31, 9.9, 5.63], [4.47, 8.84, 9.71], [1.7, 8.34, 3.71], [6.16, 3.53, 2.01], [4.97, 5.33, 3.47]], "Si": [[5.45, 7.58, 9.43], [2.33, 6.7, 0.66], [6.7, 2.16, 1.36], [6.04, 5.11, 2.28], [9.57, 8.59, 5.4], [10.02, 9.62, 9.37], [11.22, 11.13, 4.97], [5.03, 5.98, 4.96], [2.63, 8.95, 2.52], [8.04, 7.86, 8.02], [9.14, 5.23, 11.05], [1.48, 3.42, 7.55], [0.13, 4.62, 4.13], [3.63, 2.91, 9.34]]}}, "density": {"method": "The volume that VASP's r²SCAN+rVV10 gave after the learned potential's quench.", "known_error": "It was 4% from the measured density (root mean square) in 45 oxide glasses and dense films.", "g_per_cm3": 2.28}, "thermal_conductivity": {"method": "Calculated by the harmonic theory of Allen and Feldman, in r²SCAN+rVV10 without spin, by our plane-wave PAW DFT code. That relaxed the cell's atoms again at its volume, to 0.003 eV/Å, and found its force constants by perturbation theory, at 500 eV and Γ. They were interpolated to 4×4×4 wavevectors, with the long-ranged forces of the Born charges. A mode's diffusivity sums its couplings to the others by the heat flux, and we gave that sum's delta function a Gaussian's standard deviation of 1.6 meV, which is four spacings of the lower half of the modes. The modes have Bose–Einstein statistics, and the structure is frozen at every temperature. Anharmonicity, the long free paths of sound waves, any electrons' heat and a film's interfaces are left out.", "known_error": "It usually reads low, and it failed its check on films. For about 55 bulk oxide glasses at room temperature, it gave a median 0.8 of the measured value, and 0.65 to 1.1 for eight in ten. About a quarter of those were measured as diffusivities, which we multiplied by our own heat capacities. For 19 oxide and nitride films the median was 0.8 too, but that range was 0.5 to 1.6, and it predicted the changes between one laboratory's films no better than assuming none. In–Zn and In–Ga–Zn oxides read 0.45 to 0.75, and no oxide of Hf or Zr could be checked. Other temperatures are nearly unchecked, and the cold values can be much lower still, as Si₃N₄'s was at 100 K.", "at_300_k_w_per_m_k": 0.542, "along_x_y_and_z_at_300_k_w_per_m_k": [0.522, 0.559, 0.544], "by_temperature_w_per_m_k": {"100 K": 0.316, "150 K": 0.403, "200 K": 0.463, "250 K": 0.507, "300 K": 0.542, "400 K": 0.593, "500 K": 0.629, "600 K": 0.655}}, "dielectric_response": {"method": "Perturbation theory in r²SCAN+rVV10 by our DFT code, on a shifted 2×2×2 mesh, with the ions' part from the harmonic modes at Γ. One soft mode can dominate that part in a cell.", "known_error": "These weren't themselves checked against measurements. In 356 oxide cells both constants were a median 2% above those of a method in VASP, whose static constant erred by about 25% against measured oxides. That one was 1.6 to 1.8 times too high for five of nine films with much La or Zr, and only 0.4 to 0.6 of the four highest measured constants, those of Nb₂O₅, SrTa₂O₆, LaLuO₃ and a bismuth borate.", "electronic_dielectric_constant": 2.15, "static_dielectric_constant": 3.64, "mean_born_charges_e": {"B": 2.22, "Ge": 3.14, "O": -1.55, "Si": 3.2}}, "run_times": ["r²SCAN+rVV10 relaxation, perturbation theory with a field and Allen–Feldman sums in our DFT code (103 atoms): 537 s on 16 vCPUs (AMD EPYC)."]}